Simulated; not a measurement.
{"formula": "Zr4IrAu", "space_group": "F-43m", "property": "Mössbauer parameters", "of": {"nucleus": "193Ir"}, "method": {"name": "r²SCAN", "program": "dft", "known_error": "These runs use the DFT code's usual PAW data, as the ground state did."}, "notes": ["The hyperfine field rests on the calculated magnetic order, leaves out its orbital and dipolar parts, which can be as large, and isn't given as a value. It has hardly been tested at this nucleus, and may be several times off.", "Spin–orbit coupling is left out, which can move the gradients at and beside Ir and Au. In our tests it moved some heavy elements' by next to nothing, and Bi's in Bi₂Se₃ by over half.", "The gradients are those of the magnetic state, whose order, uneven filling of the orbitals or slight distortion can give a site a gradient or an asymmetry that the structure's symmetry forbids."], "caution": "The crystal's structure or ground state is in some doubt; see the notes after the results.", "structure": {"cell": {"a": 12.619}, "sites": [["Zr", "16e", 0.1139, 0.1139, 0.1139], ["Zr", "24f", 0.3119, 0, 0], ["Zr", "24g", 0.5649, 0.25, 0.25], ["Ir", "16e", 0.8973, 0.8973, 0.8973], ["Au", "16e", 0.3396, 0.3396, 0.3396]], "relaxed_in": "r²SCAN", "starting_structure": "a calculated one from the Alexandria database"}, "values": {"sites": {"Ir": {"isomer_shift_mm_per_s": 2.62, "quadrupole_splitting_mm_per_s": 6.04, "Vzz_1e21_V_per_m2": 39.2, "asymmetry": 0, "Vzz_axis": "along ⟨111⟩", "contact_hyperfine_field_T": null}}}, "ground_state": {"method": "r²SCAN", "program": "dft", "energy_above_hull_meV_per_atom": 31, "magnetic_order": "ferromagnetic"}, "notes_on_the_results": {"notes": ["The parameters are for atoms at rest. Velocities are for the γ ray of 73 keV. The splitting has the sign of eQVzz, for the ground level's tabulated quadrupole moment Q of +751 mb (Stone, IAEA, INDC(NDS)-0833, 2021).", "At Ir the calculation gives a contact hyperfine field of −11.3 T, counted as positive along the crystal's net spin moment.", "By Löwdin's projections in the DFT code, Ir's d orbitals hold 7.95 electrons, and dxy + dx²−y² − (dxz + dyz)/2 − dz² is −0.06, with z along the axis of Vzz. These counts move charge from anions to cations, so they compare only between sites with like neighbours, and to about 0.03 electron. A positive imbalance makes Vzz more positive, but uneven p orbitals, which aren't counted, often outweigh it.", "The isomer shift is against Ir metal, from the density at the nucleus by a straight line that is fitted to the measured shifts of 7 sites. So few sites make the known error itself unsure, and five of them are complex ions, which we calculated in salts of our own choice.", "The remaining notes are on the crystal's structure and ground state.", "DFT often gives a metal weak moments that the real one lacks, so this one's may not be real."]}, "run_times": {"this_property": ["r²SCAN single point with electric field gradients (24 atoms, 7×7×7 k-mesh, spin-polarised): 17 min on 4 vCPUs (Intel Xeon).", "r²SCAN single point with electric field gradients on a coarser k-mesh as a check (24 atoms, 6×6×6 k-mesh, spin-polarised): 5.0 min on 4 vCPUs (Intel Xeon).", "r²SCAN single point (24 atoms, 6×6×6 k-mesh, spin-polarised): 2.4 min on 16 vCPUs (Intel Xeon).", "Together these used 2.1 vCPU-hours."]}}